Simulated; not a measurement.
{"formula": "VN", "space_group": "P-6m2", "property": "plasma frequency and Fermi velocity", "method": {"name": "r²SCAN", "program": "The DFT code and BoltzTraP2 26.3.1", "known_error": "In our tests on 28 metals, its plasma frequencies missed the measured ones by 13% in the median and were mostly too high, most of all in the magnets Fe and FeSn, at 1.7 and 2.6 times the measured."}, "notes": ["BoltzTraP2 interpolated the bands from 793 irreducible k-points. The sums over the Fermi surface are at 300 K, without spin–orbit coupling. The plasma frequency is Drude's, unscreened. All electrons are taken to have one mean free path λ, which isn't calculated. Correlations that make electrons heavier are left out."], "values": {"plasma_frequency_eV": 1.63, "rms_fermi_velocity_1e5_m_per_s": 2.99, "resistivity_times_mean_free_path_1e-16_ohm_m2": 62.5, "lowest_plasma_frequency_eV": 1.49, "highest_plasma_frequency_eV": 1.69, "resistivity_times_mean_free_path_along_best_axis_1e-16_ohm_m2": 57.5, "resistivity_times_mean_free_path_along_worst_axis_1e-16_ohm_m2": 75.7}, "measured": ["Measured on VN (Fm-3m): plasma energy 8.04 eV (film, 295 K, Drude-Lorentz fit to published optical spectra)."], "structure": {"cell": {"a": 2.727, "c": 2.634}, "sites": [["V", "1a", 0, 0, 0], ["N", "1d", "1/3", "2/3", 0.5]], "relaxed_in": "r²SCAN", "starting_structure": "a calculated one from the Materials Project"}, "ground_state": {"method": "r²SCAN", "program": "dft", "energy_above_hull_meV_per_atom": 0, "magnetic_order": "none"}, "notes_on_the_results": {"notes": ["The plasma frequency is 1.69 eV in the ab plane and 1.49 along c, with a root mean square of 1.63.", "The resistivity times λ is 57.5 × 10⁻¹⁶ Ω m² in the ab plane and 75.7 along c, with a harmonic mean of 62.5."]}, "run_times": {"this_property": ["r²SCAN single point with band energies, 3 runs (2 atoms, 2,940 k-points): from 6 s (bands at 330 k-points) to 7 s (bands at 793 k-points) on 4 vCPUs (AMD EPYC), summing to 19 s.", "BoltzTraP2, band interpolation and Boltzmann transport, 2 runs (2 atoms, 2 bands): 5 s (330 irreducible k-points) and 7 s (793 irreducible k-points) on 4 vCPUs (Intel Xeon).", "Together these used 2.1 vCPU-minutes."]}}